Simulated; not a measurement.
{"formula": "Ba3CaRu2O9", "space_group": "P-3m1", "property": "infrared spectrum", "method": {"name": "PBEsol+U (U = 3.5 eV on Ru), from the harmonic vibrations at Γ and the Born charges", "program": "dft", "known_error": "In our tests of r²SCAN on 200 measured infrared and Raman lines of 41 crystals, half of the frequencies were within 1.6% and nine in ten within 7%, soft ones worst, but no intensity was compared with a measurement; none of those tests was in PBEsol+U."}, "notes": ["By symmetry, the optical modes are 4A1g + 5Eg, seen in Raman spectra alone; 7A2u + 9Eu, seen in infrared spectra alone; and 2A1u + A2g, seen in neither.", "The lines are at their harmonic, transverse frequencies. Stability away from Γ wasn't calculated. Only some are described one by one, mostly the strongest. Intensities are areas, averaged over directions and for a mole of the formula as it's written. A relative one has the largest as 100, and is null where symmetry forbids the line. Brackets give the direction of the field that is absorbed. Only the main shares of the kinetic energy are given. A line with no motion named may still stretch bonds.", "The remaining notes are on the crystal's structure and ground state.", "r²SCAN can choose the wrong magnetic order, or give one to a crystal that really has none."], "caution": "The crystal's structure or ground state is in some doubt; see the notes after the results.", "values": {"infrared_active_lines": 16, "strongest_line_cm-1": 519, "its_intensity_km_per_mol": 4337, "total_intensity_km_per_mol": 19481, "highest_polar_longitudinal_frequency_cm-1": 758, "lines": [{"frequency_cm-1": 88, "symmetry": "A1g", "relative_intensity": null, "raman_active": true, "kinetic_energy": "Ba 98%"}, {"frequency_cm-1": 117, "symmetry": "Eu (⊥ c)", "relative_intensity": 22, "raman_active": false, "kinetic_energy": "O 48%, Ba 35%"}, {"frequency_cm-1": 273, "symmetry": "Eu (⊥ c)", "relative_intensity": 44, "raman_active": false, "kinetic_energy": "Ca 82%, O 17%"}, {"frequency_cm-1": 278, "symmetry": "A2u (∥ c)", "relative_intensity": 25, "raman_active": false, "kinetic_energy": "Ca 79%, O 19%"}, {"frequency_cm-1": 345, "symmetry": "Eu (⊥ c)", "relative_intensity": 66, "raman_active": false, "kinetic_energy": "O 60%, Ru 33%"}, {"frequency_cm-1": 355, "symmetry": "A2u (∥ c)", "relative_intensity": 18, "raman_active": false, "kinetic_energy": "O 72%, Ru 24%"}, {"frequency_cm-1": 519, "symmetry": "Eu (⊥ c)", "relative_intensity": 100, "raman_active": false, "kinetic_energy": "O 98%", "motion": "stretches Ru–O"}, {"frequency_cm-1": 578, "symmetry": "A2u (∥ c)", "relative_intensity": 71, "raman_active": false, "kinetic_energy": "O 89%", "motion": "stretches Ru–O"}, {"frequency_cm-1": 628, "symmetry": "Eu (⊥ c)", "relative_intensity": 76, "raman_active": false, "kinetic_energy": "O 94%", "motion": "stretches Ru–O"}, {"frequency_cm-1": 776, "symmetry": "A1g", "relative_intensity": null, "raman_active": true, "kinetic_energy": "O 94%", "motion": "stretches Ru–O"}], "all_absorbing_lines_cm-1": [97, 98, 117, 118, 123, 273, 274, 278, 345, 355, 357, 376, 519, 578, 628, 734], "their_relative_intensities": [3, 0, 22, 7, 1, 44, 0, 25, 66, 18, 5, 0, 100, 71, 76, 9]}, "structure": {"cell": {"a": 5.813, "c": 7.162}, "sites": [["Ba", "1a", 0, 0, 0], ["Ba", "2d", "1/3", "2/3", 0.3287], ["Ca", "1b", 0, 0, 0.5], ["Ru", "2d", "1/3", "2/3", 0.8381], ["O", "3e", 0.5, 0, 0], ["O", "6i", 0.1793, 0.8207, 0.687]], "relaxed_in": "r²SCAN", "starting_structure": "a calculated one from the Materials Project"}, "ground_state": {"method": "r²SCAN", "program": "dft", "energy_above_hull_meV_per_atom": 0, "magnetic_order": "antiferromagnetic"}, "notes_on_the_results": {"notes": ["Perturbation theory here doesn't take r²SCAN with spin, so the crystal was relaxed again in PBEsol+U, with a U of 3.5 eV on Ru. These results are for that crystal, and the structure that is given is the one from which it began. The new cell is 2.1% smaller, and its gap on the k-mesh is 1.27 eV.", "The Born charges, as means over directions and each element's atoms, are 2.79 for Ba, 3.80 for Ca, 6.13 for Ru and −2.72 for O.", "The remaining notes are on the crystal's structure and ground state.", "Without a U, the gap in r²SCAN of a compound with moments on an open d shell can be several times too narrow.", "The ground state leaves out spin–orbit coupling, which is strong on Ru, and can change or remove the moments, and with them the order and any gap."]}, "run_times": {"this_property": ["PBEsol+U single point, 2 runs (15 atoms, spin-polarised): 7 s (4×4×4 k-mesh) and 45 s (243 k-points) on 4 vCPUs (AMD EPYC).", "PBEsol+U relaxation (15 atoms, 4×4×4 k-mesh, spin-polarised, 8 steps): 81 s on 4 vCPUs (AMD EPYC).", "PBEsol+U single point with band energies (15 atoms, 243 k-points, bands at 40 k-points, spin-polarised): 15 s on 16 vCPUs (AMD EPYC).", "PBEsol+U single point with band energies (15 atoms, 243 k-points, bands at 13 k-points, spin-polarised): 54 s on 4 vCPUs (AMD EPYC).", "PBEsol+U DFPT Γ-point phonons, permittivity and Born charges with their ground state (15 atoms, 144 k-points, 144-point k-mesh for the field's response in a reduced basis, spin-polarised): 9.9 min on 16 vCPUs (AMD EPYC).", "Together these used 2.9 vCPU-hours."]}}